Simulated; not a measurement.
{"formula": "CuMn7(PO4)12", "space_group": "P1", "property": "magnetic ground state among collinear orders", "method": {"name": "r²SCAN+U (U = 3 eV on Cu and 1.7 eV on Mn)", "program": "dft", "known_error": "On oxides and halides with a U in our tests, it told rightly whether a magnet has a net moment or is an antiferromagnet in 158 of 184, missed measured ordered moments by 0.3 μB on average, and gave an order to 10 of 11 that really have none. Its competing phases and elements may have used any of our builds. Put on one zero, their energies agreed within 0.13 meV per atom in nine of ten, but about one magnetic run in fifty ended in another state."}, "notes": ["The moments are spins alone, and a site's is that within a sphere whose radius is about 0.4 of its atom's shortest bond.", "A label such as Mn1 counts that element's sites, in the structure's order.", "The polarisation is averaged over about 0.1 eV."], "caution": "Some of these results are doubtful; see the notes after them.", "values": {"magnetic_order": "ferrimagnetic", "kind_of_order_is_decided_in_this_method": false, "net_moment_μB_per_formula_unit": 3.99, "magnetisation_T": 0.06, "site_moments_μB": {"Cu": -1.03, "Mn1": 2.51, "Mn2": 2.51, "Mn3": 2.6, "Mn4": 2.64, "Mn5": -2.46, "Mn6": 2.48, "Mn7": -2.53, "O1": 0.05, "O2": -0.36, "O4": -0.18, "O6": -0.04, "O7": 0.13, "O8": -0.06, "O9": -0.21, "O11": -0.08, "O12": -0.06, "O13": -0.13, "O14": -0.12, "O15": 0.22, "O16": -0.05, "O17": -0.08, "O18": -0.06, "O21": 0.04, "O22": -0.04, "O24": -0.04, "O25": -0.07, "O26": -0.03, "O28": -0.1, "O29": -0.08, "O31": -0.1, "O32": -0.11, "O33": -0.06, "O34": -0.12, "O35": -0.12, "O36": -0.08, "O37": -0.04, "O38": -0.24, "O39": -0.04, "O40": -0.06, "O41": -0.3, "O42": -0.11, "O44": -0.04, "O45": -0.08, "O47": -0.03, "O48": -0.24}, "spin_polarisation_at_fermi_level_percent": 79, "whole_band_gap_of_the_insulating_spin_eV": 0.22, "list_of_orders": [{"order": "Cu opposed to Mn (spins opposed in none of the Mn2–Mn3 pairs at 4.52 Å, none of the Mn4–Mn5 pairs at 4.54 Å, none of the Mn6–Mn7 pairs at 4.55 Å, all of the Cu–Mn1 pairs at 4.58 Å and none of the Mn3–Mn4 pairs at 4.76 Å)", "energy_meV_per_magnetic_atom": -5.8}, {"order": "spins opposed in none of the Mn2–Mn3 pairs at 4.52 Å, none of the Mn4–Mn5 pairs at 4.54 Å, all of the Mn6–Mn7 pairs at 4.55 Å, all of the Cu–Mn1 pairs at 4.58 Å and none of the Mn3–Mn4 pairs at 4.76 Å", "energy_meV_per_magnetic_atom": -5.1}, {"order": "the ground state's order (spins opposed in none of the Mn2–Mn3 pairs at 4.52 Å, all of the Mn4–Mn5 pairs at 4.54 Å, all of the Mn6–Mn7 pairs at 4.55 Å, all of the Cu–Mn1 pairs at 4.58 Å and none of the Mn3–Mn4 pairs at 4.76 Å)", "energy_meV_per_magnetic_atom": -4.8}, {"order": "spins opposed in all of the Mn2–Mn3 pairs at 4.52 Å, none of the Mn4–Mn5 pairs at 4.54 Å, none of the Mn6–Mn7 pairs at 4.55 Å, all of the Cu–Mn1 pairs at 4.58 Å and none of the Mn3–Mn4 pairs at 4.76 Å", "energy_meV_per_magnetic_atom": -3.1}, {"order": "parallel spins", "energy_meV_per_magnetic_atom": 0}]}, "structure": {"cell": {"a": 8.127, "b": 8.365, "c": 11.436, "alpha": 89.99, "beta": 91.07, "gamma": 90.28}, "sites": [["Cu", "1a", 0.0046, -0.0032, 0.0093], ["Mn", "1a", 0.0023, 0.4415, 0.7732], ["Mn", "1a", 0.0005, 0.9367, 0.5073], ["Mn", "1a", 0.0027, 0.4976, 0.2771], ["Mn", "1a", 0.4995, 0.44, 0.5046], ["Mn", "1a", 0.5025, 0.9973, 0.2715], ["Mn", "1a", 0.5046, 0.4984, 0.0056], ["Mn", "1a", 0.5047, 0.9377, 0.7727], ["P", "1a", 0.1476, 0.0805, 0.743], ["P", "1a", 0.1419, 0.3564, 0.0394], ["P", "1a", 0.215, 0.2168, 0.3977], ["P", "1a", 0.2865, 0.7188, 0.3797], ["P", "1a", 0.3587, 0.5846, 0.7409], ["P", "1a", 0.3649, 0.8507, 0.0318], ["P", "1a", 0.6415, 0.3535, 0.2458], ["P", "1a", 0.6465, 0.0838, 0.5381], ["P", "1a", 0.7142, 0.2207, 0.8975], ["P", "1a", 0.7883, 0.7179, 0.8809], ["P", "1a", 0.8577, 0.8495, 0.245], ["P", "1a", 0.8635, 0.5838, 0.535], ["O", "1a", 0.0225, 0.4518, 0.1135], ["O", "1a", 0.0346, 0.0211, 0.8411], ["O", "1a", 0.0626, 0.1362, 0.4468], ["O", "1a", 0.0782, 0.2445, 0.7103], ["O", "1a", 0.1146, 0.3927, 0.9113], ["O", "1a", 0.1323, 0.9688, 0.6389], ["O", "1a", 0.1393, 0.1759, 0.0626], ["O", "1a", 0.1587, 0.339, 0.306], ["O", "1a", 0.1835, 0.8406, 0.9926], ["O", "1a", 0.1819, 0.5392, 0.7044], ["O", "1a", 0.1859, 0.6409, 0.2788], ["O", "1a", 0.1853, 0.8407, 0.445], ["O", "1a", 0.3197, 0.0964, 0.3329], ["O", "1a", 0.3155, 0.2935, 0.4997], ["O", "1a", 0.3199, 0.4013, 0.0782], ["O", "1a", 0.3279, 0.087, 0.783], ["O", "1a", 0.3433, 0.5977, 0.4729], ["O", "1a", 0.3721, 0.7669, 0.7246], ["O", "1a", 0.3809, 0.9677, 0.1337], ["O", "1a", 0.3891, 0.5435, 0.869], ["O", "1a", 0.4225, 0.6847, 0.0739], ["O", "1a", 0.4386, 0.7973, 0.3279], ["O", "1a", 0.4773, 0.9045, 0.933], ["O", "1a", 0.4799, 0.4907, 0.6656], ["O", "1a", 0.5265, 0.4064, 0.3436], ["O", "1a", 0.5254, 0.9881, 0.6125], ["O", "1a", 0.5606, 0.2964, 0.9494], ["O", "1a", 0.5862, 0.1862, 0.2058], ["O", "1a", 0.6167, 0.0438, 0.4095], ["O", "1a", 0.6262, 0.4676, 0.1424], ["O", "1a", 0.6306, 0.2662, 0.5524], ["O", "1a", 0.6599, 0.0994, 0.8041], ["O", "1a", 0.6819, 0.585, 0.4946], ["O", "1a", 0.6825, 0.8944, 0.2042], ["O", "1a", 0.6898, 0.7992, 0.7808], ["O", "1a", 0.6899, 0.5909, 0.9447], ["O", "1a", 0.8145, 0.3459, 0.8338], ["O", "1a", 0.8125, 0.1422, 0.9984], ["O", "1a", 0.8228, 0.3516, 0.2864], ["O", "1a", 0.8232, 0.0423, 0.5749], ["O", "1a", 0.836, 0.8396, 0.976], ["O", "1a", 0.8706, 0.6682, 0.2241], ["O", "1a", 0.8802, 0.4661, 0.6366], ["O", "1a", 0.8792, 0.8832, 0.3749], ["O", "1a", 0.9184, 0.7495, 0.5781], ["O", "1a", 0.9416, 0.6427, 0.8296], ["O", "1a", 0.9779, 0.5333, 0.4361], ["O", "1a", 0.9844, 0.9447, 0.1762]], "relaxed_in": "r²SCAN+U (U = 3 eV on Cu and 1.7 eV on Mn)", "starting_structure": "a calculated one from the Alexandria database"}, "ground_state": {"method": "r²SCAN+U", "program": "dft", "energy_above_hull_meV_per_atom": 116}, "notes_on_the_results": {"notes": ["By their coarse meshes of k-points, the list's energies can be several meV off.", "The magnetic order is undecided, since the lowest states are too close to rank with confidence. One of them has a net moment of 10.0 μB per formula unit, and the values are for another. Spins are parallel out to 4.52 Å, and opposed in all of the Mn6–Mn7 pairs at 4.54 Å and in all of the Mn4–Mn5 pairs at 4.56 Å.", "This is the lowest state found from 56 collinear starts. The list's distances and energies, per Cu or Mn atom, are from rougher runs with fewer k-points, on the structure relaxed from parallel spins. With the two compared states relaxed and with the full k-points, this state lies 11.8 meV per Cu or Mn atom below parallel spins. The order that is lowest in the list ends 2.4 meV per Cu or Mn atom above this one. The list leaves out further states, from −4.3 up.", "The electrons with a U may settle in several states, and this is the lowest that a search found in this cell.", "The ground state's Fermi level lies about 0.3 eV below a gap of about 0.9 eV, with 5 holes between them for every 68 atoms. It is a half-metal, with its gap in the minority spin. The polarisation's average reaches an edge of that gap, so the polarisation isn't a half-metal's 100% in the other spin, and the crystal may only be near one.", "The crystal comes out as a metal with its U, which suits insulators: a U favours moments, and an order of charges or orbitals that would open a gap can be missed."]}}